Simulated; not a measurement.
{"formula": "Cs4Ga2Se5", "space_group": "P-1", "property": "band gap", "method": {"name": "HSE06, without phonons or spin–orbit coupling, but for the values that name the coupling", "program": "dft", "known_error": "In our tests on 150 semiconductors to which it gave 1 to 4 eV, HSE06 missed the measured gap by 0.3 eV on average, and was up to about 1 eV too narrow in ionic ones."}, "values": {"band_gap_eV": 3.25, "gap_type": "direct", "valence_top_at": "Γ", "conduction_bottom_at": "Γ", "least_direct_gap_eV": 3.25, "band_gap_with_spin_orbit_eV": 3.22}, "structure": {"cell": {"a": 7.726, "b": 9.436, "c": 11.179, "alpha": 75.84, "beta": 87.34, "gamma": 80.62}, "sites": [["Cs", "2i", 0.0375, 0.1155, 0.2459], ["Cs", "2i", 0.2127, 0.5763, 0.3683], ["Cs", "2i", 0.4194, 0.8249, 0.5885], ["Cs", "2i", 0.4176, 0.7918, 0.9981], ["Ga", "2i", 0.0947, 0.4127, 0.9015], ["Ga", "2i", 0.2723, 0.2186, 0.7088], ["Se", "2i", 0.092, 0.1602, 0.9003], ["Se", "2i", 0.1382, 0.1922, 0.5315], ["Se", "2i", 0.2034, 0.4543, 0.0885], ["Se", "2i", 0.2687, 0.4837, 0.7191], ["Se", "2i", 0.4422, 0.9166, 0.2623]], "relaxed_in": "r²SCAN+rVV10", "starting_structure": "a measured one from the Crystallography Open Database"}, "ground_state": {"method": "r²SCAN+rVV10", "program": "dft", "energy_above_hull_meV_per_atom": 3, "band_gap_eV": 2.68, "magnetic_order": "none"}, "notes_on_the_results": {"notes": ["The gap with spin–orbit coupling is HSE06's, less the 0.03 eV that the coupling takes from the gap in r²SCAN on this structure."]}, "run_times": {"this_property": ["HSE06 single point with band energies (22 atoms, 12 k-points, bands at 9 k-points): 53 s on 32 vCPUs (AMD EPYC).", "r²SCAN single point, 2 runs (22 atoms): 11 s (18 k-points) and 26 s (60 k-points) on 16 vCPUs (AMD EPYC).", "r²SCAN single point with band energies, 2 runs (22 atoms, 18 k-points): 20 s (bands at 31 k-points) and 31 s (bands at 65 k-points) on 16 vCPUs (AMD EPYC).", "r²SCAN+SOC single point with band energies (22 atoms, 18 k-points, with a search for the band edges over many further k-points): 46 s on 16 vCPUs (AMD EPYC).", "Together these used 64 vCPU-minutes.", "Of these, the runs added for a study of the band edges with spin–orbit coupling (methods run: r²SCAN, r²SCAN+SOC) used 36 vCPU-minutes.", "A calculation may also rest on runs that weren't added for it."]}}